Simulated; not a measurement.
{"formula": "SrSbO2I", "space_group": "Cmcm", "property": "electric field gradients and quadrupole couplings", "method": {"name": "r²SCAN", "program": "dft", "known_error": "In our tests on 74 crystals, 83 quadrupole couplings of various elements lay typically 10% from the measured ones, and within 25% four times in five, though small ones can be far off."}, "notes": ["The gradients are for atoms at rest. Vzz is the tensor's principal value of largest size. A coupling is the size of eQVzz/h, for the isotope's tabulated quadrupole moment Q (Stone, IAEA, INDC(NDS)-0833, 2021).", "Spin–orbit coupling is left out, which can move the gradients at and beside Sb and I. In our tests it moved some heavy elements' by next to nothing, and Bi's in Bi₂Se₃ by over half.", "The remaining notes are on the crystal's structure and ground state.", "The gap in r²SCAN is typically 20 to 30% too narrow, by our tests."], "structure": {"cell": {"a": 5.836, "b": 13.739, "c": 5.579}, "sites": [["Sr", "4c", 0, 0.1002, 0.25], ["Sb", "4c", 0, 0.4333, 0.25], ["O", "8e", 0.2792, 0, 0], ["I", "4c", 0, 0.7557, 0.25]], "relaxed_in": "r²SCAN", "starting_structure": "a calculated one, made by putting other elements into a structure from the Materials Project or the Crystallography Open Database and relaxing it with the learned potential PET-OMat"}, "values": {"sites": {"Sr": {"Vzz_1e21_V_per_m2": 2.51, "asymmetry": 0.6, "isotope": "87Sr", "quadrupole_coupling_size_MHz": 18.5, "highest_NQR_line_MHz": 3.0}, "Sb": {"Vzz_1e21_V_per_m2": -25.7, "asymmetry": 0.25, "isotope": "121Sb", "quadrupole_coupling_size_MHz": 337, "highest_NQR_line_MHz": 99.8}, "O": {"Vzz_1e21_V_per_m2": 6.1, "asymmetry": 0.74, "isotope": "17O", "quadrupole_coupling_size_MHz": 3.78, "highest_NQR_line_MHz": 1.04}, "I": {"Vzz_1e21_V_per_m2": 8.55, "asymmetry": 0.08, "Vzz_axis": "along b", "isotope": "127I", "quadrupole_coupling_size_MHz": 142, "highest_NQR_line_MHz": 42.6}}}, "ground_state": {"method": "r²SCAN", "program": "dft", "energy_above_hull_meV_per_atom": 0, "magnetic_order": "none"}, "notes_on_the_results": {"notes": ["By Löwdin's projections, I's p orbital along the axis of Vzz holds 1.77 electrons, and the two across it 1.81 each on average. These counts move charge from anions to cations, so they compare only between sites with like neighbours, and to about 0.03 electron. In our tests an imbalance of under 0.2 electron followed the gradient poorly."]}, "run_times": {"this_property": ["r²SCAN single point with electric field gradients (10 atoms, 160 k-points): 24 s on 4 vCPUs (Intel Xeon).", "r²SCAN single point (10 atoms, 160 k-points): 34 s on 4 vCPUs (Intel Xeon).", "Together these used 3.9 vCPU-minutes."]}}